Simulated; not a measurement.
{"series": "Dopants on 1.56% of the S sites of cubic ZnS (4.0×10²⁰ cm⁻³)", "what_changes": "the dopant", "about": "These values are gathered from the members' own records, and the series may have further members that aren't given here. A pair of members is compared in the methods that have both. The methods disagree on it if two put it in opposite orders, each by more than any stated margin, and it's otherwise too close to tell if one is within that margin. Signs are counted likewise. A percentage is null where the mean size is within the margin. Agreement between methods doesn't show that they're right.", "quantities": [{"quantity": "free electrons for each dopant, with holes negative", "methods_and_checks": ["Plane-wave PAW calculations in VASP 6.6.1 (our patched build) of ordered supercells with the undoped lattice, on r²SCAN's structures (with rVV10 in a layered host), with no spin–orbit coupling. Our own script unfolds their bands onto the host's."], "members": [{"member": "Cl", "r²SCAN": 1.0, "TASK": 1.0, "LAK": 1.0}, {"member": "Br", "r²SCAN": 1.0, "TASK": 1.0, "LAK": 1.0}, {"member": "I", "r²SCAN": 1.0, "TASK": 1.0, "LAK": 1.0}], "agreement": {"margin": 0.15, "all methods": {"on_each_member's_sign": {"agree": 3, "disagree": 0}, "on_each_pair's_order": {"agree": 0, "disagree": 0, "too_close_to_tell": 3}}, "TASK against r²SCAN": {"on_each_member's_sign": {"agree": 3, "disagree": 0}, "on_each_pair's_order": {"agree": 0, "disagree": 0, "too_close_to_tell": 3}, "mean_difference": 0.0, "mean_absolute_difference_as_percent_of_the_mean_size": 0.0, "mean_absolute_difference_in_changes_between_members_as_percent_of_their_mean_size": null}, "LAK against r²SCAN": {"on_each_member's_sign": {"agree": 3, "disagree": 0}, "on_each_pair's_order": {"agree": 0, "disagree": 0, "too_close_to_tell": 3}, "mean_difference": 0.0, "mean_absolute_difference_as_percent_of_the_mean_size": 0.0, "mean_absolute_difference_in_changes_between_members_as_percent_of_their_mean_size": null}}}, {"quantity": "the change in the gap between the host's band edges, at the undoped lattice, in eV", "methods_and_checks": ["Plane-wave PAW calculations in VASP 6.6.1 (our patched build) of ordered supercells with the undoped lattice, on r²SCAN's structures (with rVV10 in a layered host), with no spin–orbit coupling. Our own script unfolds their bands onto the host's. None of these functionals has the carriers' dynamical screening, which narrows a real doped crystal's gap, and only the hybrid has part of their exchange. The gap's narrowing by carriers missed our check: for Si in β-Ga₂O₃ and Zn in GaAs, HSE06 gave only about 12% of that inferred from measurements, and the meta-GGAs about 5%. For 11 isovalent dopants in tetrahedral hosts and In₂O₃, HSE06's change of gap, with the lattice free, always had the measured sign, and a median error of 0.02 eV, or 18% (15 to 34% in the meta-GGAs). It missed our check on the differences between one host's dopants. The array's shape matters. For 147 dopants in two shapes of cell, scaled to one concentration, r²SCAN's change of gap differed by a median of 0.012 eV (28% of it), and for one in ten by over 0.04 eV, or more than its own size. The edges are the host's own, at Γ and at Γ, and each is the mean of any states that the dopant splits, at one k-point of the cell. Its own states, a split-off one or another valley may lie further into the gap."], "members": [{"member": "Cl", "r²SCAN": -0.031, "TASK": -0.052, "LAK": -0.036}, {"member": "Br", "r²SCAN": -0.017, "TASK": -0.043, "LAK": -0.016}, {"member": "I", "r²SCAN": -0.006, "TASK": -0.043, "LAK": -0.001}], "agreement": {"margin": 0.01, "all methods": {"on_each_member's_sign": {"agree": 2, "disagree": 0, "too_close_to_tell": 1}, "on_each_pair's_order": {"agree": 0, "disagree": 0, "too_close_to_tell": 3}}, "TASK against r²SCAN": {"on_each_member's_sign": {"agree": 2, "disagree": 0, "too_close_to_tell": 1}, "on_each_pair's_order": {"agree": 0, "disagree": 0, "too_close_to_tell": 3}, "mean_difference": -0.028, "mean_absolute_difference_as_percent_of_the_mean_size": 155.6, "mean_absolute_difference_in_changes_between_members_as_percent_of_their_mean_size": 64.0}, "LAK against r²SCAN": {"on_each_member's_sign": {"agree": 2, "disagree": 0, "too_close_to_tell": 1}, "on_each_pair's_order": {"agree": 3, "disagree": 0}, "mean_difference": 0.000333, "mean_absolute_difference_as_percent_of_the_mean_size": 20.4, "mean_absolute_difference_in_changes_between_members_as_percent_of_their_mean_size": 40.0}}}, {"quantity": "the change in the gap once the lattice is free, in eV", "methods_and_checks": ["Plane-wave PAW calculations in VASP 6.6.1 (our patched build) of ordered supercells with the undoped lattice, on r²SCAN's structures (with rVV10 in a layered host), with no spin–orbit coupling. Our own script unfolds their bands onto the host's. None of these functionals has the carriers' dynamical screening, which narrows a real doped crystal's gap, and only the hybrid has part of their exchange. The gap's narrowing by carriers missed our check: for Si in β-Ga₂O₃ and Zn in GaAs, HSE06 gave only about 12% of that inferred from measurements, and the meta-GGAs about 5%. For 11 isovalent dopants in tetrahedral hosts and In₂O₃, HSE06's change of gap, with the lattice free, always had the measured sign, and a median error of 0.02 eV, or 18% (15 to 34% in the meta-GGAs). It missed our check on the differences between one host's dopants. The array's shape matters. For 147 dopants in two shapes of cell, scaled to one concentration, r²SCAN's change of gap differed by a median of 0.012 eV (28% of it), and for one in ten by over 0.04 eV, or more than its own size. The edges are the host's own, at Γ and at Γ, and each is the mean of any states that the dopant splits, at one k-point of the cell. Its own states, a split-off one or another valley may lie further into the gap. To that is added the undoped host's change of gap, in r²SCAN, under the strain that would free the doped cell."], "members": [{"member": "Cl", "r²SCAN": -0.062, "TASK": -0.082, "LAK": -0.067}, {"member": "Br", "r²SCAN": -0.057, "TASK": -0.083, "LAK": -0.055}, {"member": "I", "r²SCAN": -0.059, "TASK": -0.096, "LAK": -0.054}], "agreement": {"margin": 0.01, "all methods": {"on_each_member's_sign": {"agree": 3, "disagree": 0}, "on_each_pair's_order": {"agree": 0, "disagree": 1, "too_close_to_tell": 2}}, "TASK against r²SCAN": {"on_each_member's_sign": {"agree": 3, "disagree": 0}, "on_each_pair's_order": {"agree": 0, "disagree": 0, "too_close_to_tell": 3}, "mean_difference": -0.0277, "mean_absolute_difference_as_percent_of_the_mean_size": 46.6, "mean_absolute_difference_in_changes_between_members_as_percent_of_their_mean_size": null}, "LAK against r²SCAN": {"on_each_member's_sign": {"agree": 3, "disagree": 0}, "on_each_pair's_order": {"agree": 0, "disagree": 0, "too_close_to_tell": 3}, "mean_difference": 0.000667, "mean_absolute_difference_as_percent_of_the_mean_size": 6.7, "mean_absolute_difference_in_changes_between_members_as_percent_of_their_mean_size": null}}}, {"quantity": "the Fermi level's depth into the conduction band, in eV", "methods_and_checks": ["Plane-wave PAW calculations in VASP 6.6.1 (our patched build) of ordered supercells with the undoped lattice, on r²SCAN's structures (with rVV10 in a layered host), with no spin–orbit coupling. Our own script unfolds their bands onto the host's. The rise of the absorption edge, or of the Fermi level over the valence edge, missed our check: for 10 donors in oxides and GaN, HSE06's was always above the measured one, by a median of 0.24 eV, or 82%, and the meta-GGAs' by 0.23 to 0.29 eV. It had the right order in 39 of the 41 pairs of one lab's samples that differ by over 0.05 eV. Between two shapes of cell, for 120 donors and acceptors in r²SCAN, the dopant's effect on the Fermi level differed by a median of 0.006 eV (2% of its depth), and for one in ten by over 0.04 eV (9%). Its effect on the mass differed by under 4% of the mass for nine in ten."], "members": [{"member": "Cl", "r²SCAN": 0.716, "TASK": 0.621, "LAK": 0.656}, {"member": "Br", "r²SCAN": 0.727, "TASK": 0.631, "LAK": 0.672}, {"member": "I", "r²SCAN": 0.724, "TASK": 0.622, "LAK": 0.669}], "agreement": {"margin": 0.03, "all methods": {"on_each_member's_sign": {"agree": 3, "disagree": 0}, "on_each_pair's_order": {"agree": 0, "disagree": 0, "too_close_to_tell": 3}}, "TASK against r²SCAN": {"on_each_member's_sign": {"agree": 3, "disagree": 0}, "on_each_pair's_order": {"agree": 0, "disagree": 0, "too_close_to_tell": 3}, "mean_difference": -0.0977, "mean_absolute_difference_as_percent_of_the_mean_size": 13.5, "mean_absolute_difference_in_changes_between_members_as_percent_of_their_mean_size": null}, "LAK against r²SCAN": {"on_each_member's_sign": {"agree": 3, "disagree": 0}, "on_each_pair's_order": {"agree": 0, "disagree": 0, "too_close_to_tell": 3}, "mean_difference": -0.0567, "mean_absolute_difference_as_percent_of_the_mean_size": 7.8, "mean_absolute_difference_in_changes_between_members_as_percent_of_their_mean_size": null}}}, {"quantity": "the electrons' optical mass, in free electron masses", "methods_and_checks": ["Plane-wave PAW calculations in VASP 6.6.1 (our patched build) of ordered supercells with the undoped lattice, on r²SCAN's structures (with rVV10 in a layered host), with no spin–orbit coupling. Our own script unfolds their bands onto the host's. The masses missed our check against measured plasma energies: for 10 pairs of host and dopant, HSE06's median error was 32%, and the meta-GGAs' 19 to 34%. In HSE06, Mo in In₂O₃ got no mass, and counts as a miss. P in Ge was within 1%, Sn in In₂O₃ about 10% too light, C in GaAs 45% too heavy, and Nb in SrTiO₃ 65% too light. Two labs' masses for Al in ZnO themselves differ by a factor of 1.8. Between two shapes of cell, for 120 donors and acceptors in r²SCAN, the dopant's effect on the Fermi level differed by a median of 0.006 eV (2% of its depth), and for one in ten by over 0.04 eV (9%). Its effect on the mass differed by under 4% of the mass for nine in ten."], "members": [{"member": "Cl", "r²SCAN": 0.366, "TASK": 0.407, "LAK": 0.388}, {"member": "Br", "r²SCAN": 0.361, "TASK": 0.401, "LAK": 0.378}, {"member": "I", "r²SCAN": 0.361, "TASK": 0.402, "LAK": 0.378}], "agreement": {"margin": 0.03, "all methods": {"on_each_member's_sign": {"agree": 3, "disagree": 0}, "on_each_pair's_order": {"agree": 0, "disagree": 0, "too_close_to_tell": 3}}, "TASK against r²SCAN": {"on_each_member's_sign": {"agree": 3, "disagree": 0}, "on_each_pair's_order": {"agree": 0, "disagree": 0, "too_close_to_tell": 3}, "mean_difference": 0.0407, "mean_absolute_difference_as_percent_of_the_mean_size": 11.2, "mean_absolute_difference_in_changes_between_members_as_percent_of_their_mean_size": null}, "LAK against r²SCAN": {"on_each_member's_sign": {"agree": 3, "disagree": 0}, "on_each_pair's_order": {"agree": 0, "disagree": 0, "too_close_to_tell": 3}, "mean_difference": 0.0187, "mean_absolute_difference_as_percent_of_the_mean_size": 5.1, "mean_absolute_difference_in_changes_between_members_as_percent_of_their_mean_size": null}}}, {"quantity": "the electrons' optical mass over that of the undoped host's rigid bands with as many, less one, in %", "methods_and_checks": ["Plane-wave PAW calculations in VASP 6.6.1 (our patched build) of ordered supercells with the undoped lattice, on r²SCAN's structures (with rVV10 in a layered host), with no spin–orbit coupling. Our own script unfolds their bands onto the host's. Between two shapes of cell, for 120 donors and acceptors in r²SCAN, the dopant's effect on the Fermi level differed by a median of 0.006 eV (2% of its depth), and for one in ten by over 0.04 eV (9%). Its effect on the mass differed by under 4% of the mass for nine in ten."], "members": [{"member": "Cl", "r²SCAN": 2.0, "TASK": 2.0, "LAK": 4.0}, {"member": "Br", "r²SCAN": 1.0, "TASK": 1.0, "LAK": 1.0}, {"member": "I", "r²SCAN": 1.0, "TASK": 1.0, "LAK": 1.0}], "agreement": {"margin": 8.0, "all methods": {"on_each_member's_sign": {"agree": 0, "disagree": 0, "too_close_to_tell": 3}, "on_each_pair's_order": {"agree": 0, "disagree": 0, "too_close_to_tell": 3}}, "TASK against r²SCAN": {"on_each_member's_sign": {"agree": 0, "disagree": 0, "too_close_to_tell": 3}, "on_each_pair's_order": {"agree": 0, "disagree": 0, "too_close_to_tell": 3}, "mean_difference": 0.0, "mean_absolute_difference_as_percent_of_the_mean_size": null, "mean_absolute_difference_in_changes_between_members_as_percent_of_their_mean_size": null}, "LAK against r²SCAN": {"on_each_member's_sign": {"agree": 0, "disagree": 0, "too_close_to_tell": 3}, "on_each_pair's_order": {"agree": 0, "disagree": 0, "too_close_to_tell": 3}, "mean_difference": 0.667, "mean_absolute_difference_as_percent_of_the_mean_size": null, "mean_absolute_difference_in_changes_between_members_as_percent_of_their_mean_size": null}}}, {"quantity": "the rise of the vertical absorption edge with electrons, at the undoped lattice, in eV", "methods_and_checks": ["Plane-wave PAW calculations in VASP 6.6.1 (our patched build) of ordered supercells with the undoped lattice, on r²SCAN's structures (with rVV10 in a layered host), with no spin–orbit coupling. Our own script unfolds their bands onto the host's. None of these functionals has the carriers' dynamical screening, which narrows a real doped crystal's gap, and only the hybrid has part of their exchange. The rise of the absorption edge, or of the Fermi level over the valence edge, missed our check: for 10 donors in oxides and GaN, HSE06's was always above the measured one, by a median of 0.24 eV, or 82%, and the meta-GGAs' by 0.23 to 0.29 eV. It had the right order in 39 of the 41 pairs of one lab's samples that differ by over 0.05 eV."], "members": [{"member": "Cl", "r²SCAN": 0.746, "TASK": 0.633, "LAK": 0.68}, {"member": "Br", "r²SCAN": 0.77, "TASK": 0.652, "LAK": 0.717}, {"member": "I", "r²SCAN": 0.779, "TASK": 0.643, "LAK": 0.729}], "agreement": {"margin": 0.03, "all methods": {"on_each_member's_sign": {"agree": 3, "disagree": 0}, "on_each_pair's_order": {"agree": 0, "disagree": 0, "too_close_to_tell": 3}}, "TASK against r²SCAN": {"on_each_member's_sign": {"agree": 3, "disagree": 0}, "on_each_pair's_order": {"agree": 0, "disagree": 0, "too_close_to_tell": 3}, "mean_difference": -0.122, "mean_absolute_difference_as_percent_of_the_mean_size": 16.0, "mean_absolute_difference_in_changes_between_members_as_percent_of_their_mean_size": null}, "LAK against r²SCAN": {"on_each_member's_sign": {"agree": 3, "disagree": 0}, "on_each_pair's_order": {"agree": 1, "disagree": 0, "too_close_to_tell": 2}, "mean_difference": -0.0563, "mean_absolute_difference_as_percent_of_the_mean_size": 7.4, "mean_absolute_difference_in_changes_between_members_as_percent_of_their_mean_size": null}}}, {"quantity": "the lattice's mean linear strain over the dopants' density, in Å³", "methods_and_checks": ["r²SCAN in VASP 6.6.1 (our patched build): the stress of an ordered supercell, relaxed at the undoped lattice, over the host's stiffness. Against measured lattices, for 17 dopants in Si, Ge, diamond, GaAs, GaSb and two oxides, the median error in the strain over the dopants' density was 0.25 Å³, or 9%, with every sign right, which passed our check. In those oxides, Nb's in SrTiO₃ was 1% too large, and Sn's in In₂O₃ 37% too small. It has no layered host."], "members": [{"member": "Cl", "r²SCAN": 5.53}, {"member": "Br", "r²SCAN": 7.17}, {"member": "I", "r²SCAN": 9.57}]}, {"quantity": "the scattering potential for electrons, in eV Å³", "methods_and_checks": ["Plane-wave PAW calculations in VASP 6.6.1 (our patched build) of ordered supercells with the undoped lattice, on r²SCAN's structures (with rVV10 in a layered host), with no spin–orbit coupling. Our own script unfolds their bands onto the host's. The array folds host states near the conduction edge onto each other, and the dopant's self-consistent potential mixes them. The scattering potential is the root-mean-square matrix element between those that first become nearly level, about 0.81 eV from the edge and 0.51 Å⁻¹ apart, times the cell's volume. Where a second band is nearly level at the same wavevector, the mean includes the element with it too, which may be zero by symmetry. In the Born approximation the rate of scattering between them goes as its square. It isn't a mobility, and says nothing of scattering between other states. It's left out where the dopant mixes them strongly with further levels. It hasn't been checked against measurements."], "members": [{"member": "Cl", "r²SCAN": 100.0, "TASK": 120.0, "LAK": 140.0}, {"member": "Br", "r²SCAN": 67.0, "TASK": 86.0, "LAK": 83.0}, {"member": "I", "r²SCAN": 48.0, "TASK": 92.0, "LAK": 59.0}], "agreement": {"margin": 10.0, "all methods": {"on_each_member's_sign": {"agree": 3, "disagree": 0}, "on_each_pair's_order": {"agree": 2, "disagree": 0, "too_close_to_tell": 1}}, "TASK against r²SCAN": {"on_each_member's_sign": {"agree": 3, "disagree": 0}, "on_each_pair's_order": {"agree": 2, "disagree": 0, "too_close_to_tell": 1}, "mean_difference": 27.7, "mean_absolute_difference_as_percent_of_the_mean_size": 38.6, "mean_absolute_difference_in_changes_between_members_as_percent_of_their_mean_size": 48.1}, "LAK against r²SCAN": {"on_each_member's_sign": {"agree": 3, "disagree": 0}, "on_each_pair's_order": {"agree": 3, "disagree": 0}, "mean_difference": 22.3, "mean_absolute_difference_as_percent_of_the_mean_size": 31.2, "mean_absolute_difference_in_changes_between_members_as_percent_of_their_mean_size": 55.8}}}]}